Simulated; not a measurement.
{"formula": "AgGaO2", "space_group": "R-3m", "property": "the elastic constants, and the bulk, shear and Young's moduli", "method": {"name": "small strains, starting from the crystal as relaxed in PBE", "program": "our DFT code", "run_in": "PBE", "as_run": ["Our DFT code strained the relaxed crystal, in PBE."], "in_general": "The cell is strained slightly along each independent direction, its atoms are relaxed, and the elastic constants are read from the stresses, in the ground state's own method and magnetic order. The moduli are Hill's means for a dense polycrystal at 0 K. They say how a perfect crystal gives at first, and nothing of when it yields or breaks. Our DFT code, VASP or ABINIT gives the forces and stresses, and our own scripts fit the constants to them. Outside our DFT code they also relax the atoms, and they correct VASP's stress for its cutoff."}, "notes": ["Our DFT code strained the relaxed crystal, in PBE."], "caution": "Some of these results are doubtful; see the notes after them.", "structure": {"cell": {"a": 3.034, "c": 18.78}, "sites": [["Ag", "3a", 0, 0, 0], ["Ga", "3b", 0, 0, 0.5], ["O", "6c", 0, 0, 0.1128]], "relaxed_in": "PBE", "starting_structure": "a calculated one from the Open Quantum Materials Database"}, "values": {"bulk_modulus_in_GPa": 136, "shear_modulus_in_GPa": 47, "Young's_modulus_in_GPa": 126}, "notes_on_the_results": {"notes": ["Elastic constants in GPa (atoms relaxed under strains of about 1%, x along a and y in the plane of a and b): C₁₁ = 219, C₁₂ = 80.9, C₁₃ = 68.4, C₃₃ = 382, C₄₄ = 17.3, C₁₄ = 3.4.", "A polycrystal, by Hill's mean: bulk modulus 136 GPa, shear modulus 46.7 GPa, Young's modulus 126 GPa, Poisson's ratio 0.35. The crystal is so anisotropic that the mean is only a rough guide, since Reuss's and Voigt's bounds put the shear modulus between 32.4 and 60.9 GPa."]}, "run_times": {"this_calculation": ["Our DFT code, PBE relaxation in a fixed cell for the elastic constants, 4 runs (4 atoms, 1,323 k-points, 3 steps): 12 to 19 s each on 4 vCPUs, summing to 60 s."]}}